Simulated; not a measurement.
{"material": "amorphous Ho₀.₆Ge₀.₄O₁.₇ on 4H-SiC", "family": "amorphous insulators on GaN and silicon carbide", "design": {"channel": "4H-SiC", "host": "Ho", "guest": "Ge", "share": 0.4, "nitrogen": 0}, "what": "one periodic stack of amorphous Ho₀.₆Ge₀.₄O₁.₇ and 4H-SiC(0001), with two interfaces", "formula": "Ho22C120Ge15H24O75Si120", "method": "Quenched from the melt with the learned potential PET-MAD, and partly relaxed in r²SCAN (our DFT code) with the channel's inner planes held. The barriers use this stack's line-up, HSE06 edges for the channel, and dielectric-dependent PBE0 edges for the vibrating glass. The channel is two mirrored halves, whose backs are capped with hydrogen and face each other across a gap.", "check_against_measurements": {"summary": "Barriers for holes were compared with 18 photoemission values from three groups, mostly of simple oxides on GaN. A change of insulator within one group's values was 0.63 eV off, against 1.03 eV for predicting no change, but among the metal oxides alone it was hardly better than predicting no change. Barriers for electrons failed the same check (1.6 eV off, no better than no change), and oxynitrides, the interface's own dipole and the other properties are unchecked.", "properties": {"barrier for holes": {"bar": "missed, with an error in a change of 0.63 eV, where 0.5 was allowed and predicting no change gives 1.03", "least_change_taken_as_resolved": "0.65 eV"}}, "failed": {"barrier for electrons": "an error in a change of 1.63 eV, against a bar of 0.50 and 1.60 for predicting no change"}}, "known_limit": "Against 12 measured cases on GaN and SiC, ten of this method's conduction edges were within about 0.8 eV, as often high as low. MgO's was about 3 eV too low, and that of an oxide of Al and Ti 1.5 eV too high. So a change in the barrier for electrons between insulators was no better than predicting none. Where our DFT code holds a lanthanide's 4f shell in the core, it uses pslibrary's PAW files with an added f projector. That projector was set by agreement with VASP, so a repeat in VASP isn't wholly independent.", "caveats": ["The learned potential treated Ho as Y. DFT has Ho with its 4f shell in the core, so the edges leave out any 4f levels.", "By our own rule, a cell is partly crystallised if its cations' strongest Bragg peak is over half a perfect crystal's. Glassy ones have 0.15 to 0.4 of it, and some lie between.", "The hybrid's gaps of these glasses can miss those of real films by about 2 eV either way. Silica's is 9.9 eV against a measured 8.9 (Afanas'ev and Stesmans, 2000), and MgO's barriers on GaN are 2.3 eV for holes and 0.1 for electrons, against a measured 1.2 and 2.8 (Supardan and colleagues, 2019)."], "quench_ps": 13.8, "partly_crystallised": false, "strongest_bragg_peak_of_the_cations": 0.217, "barriers_ev": {"electrons": -0.031, "holes": 2.542}, "r2scan_gap_at_one_k_point_ev": 2.532, "largest_force_left_ev_angstrom": 0.35, "structure_from_learned_potential": {"lattice_angstrom": [[9.228, 5.328, 0.0], [-9.228, 5.328, 0.0], [0.0, 0.0, 45.436]], "sites_fractional": [["Si", 0.0061, 0.5072, 0.6037], ["Si", 0.1701, 0.8387, 0.6028], ["Si", 0.0063, 0.0085, 0.6024], ["Si", 0.1669, 0.3373, 0.6015], ["Si", 0.3318, 0.6669, 0.603], ["Si", 0.3331, 0.1744, 0.6021], ["Si", 0.5039, 0.5042, 0.6032], ["Si", 0.6648, 0.8332, 0.605], ["Si", 0.4971, 0.0044, 0.6029], ["Si", 0.6678, 0.3377, 0.6056], ["Si", 0.8356, 0.6759, 0.605], ["Si", 0.8302, 0.1682, 0.6035], ["C", 0.1687, 0.6713, 0.5888], ["C", 0.3328, 0.0057, 0.5888], ["C", 0.1686, 0.1728, 0.5875], ["C", 0.3352, 0.5035, 0.5888], ["C", 0.499, 0.8361, 0.5903], ["C", 0.503, 0.3367, 0.5894], ["C", 0.6691, 0.671, 0.5892], ["C", 0.8333, 0.0019, 0.5901], ["C", 0.6653, 0.1701, 0.5898], ["C", 0.836, 0.5053, 0.5912], ["C", 0.003, 0.8383, 0.5896], ["C", 0.9984, 0.3366, 0.5896], ["Si", 0.1669, 0.6673, 0.5476], ["Si", 0.3331, 0.0009, 0.5476], ["Si", 0.167, 0.1675, 0.547], ["Si", 0.334, 0.5008, 0.5476], ["Si", 0.5, 0.8336, 0.5483], ["Si", 0.501, 0.334, 0.548], ["Si", 0.6674, 0.6675, 0.5481], ["Si", 0.8329, 0.9998, 0.5483], ["Si", 0.6663, 0.1675, 0.5482], ["Si", 0.8334, 0.5008, 0.5488], ["Si", 0.0001, 0.8337, 0.5481], ["Si", 0.9993, 0.3338, 0.5479], ["C", 0.1667, 0.5, 0.534], ["C", 0.3333, 0.8333, 0.534], ["C", 0.1667, 1.0, 0.534], ["C", 0.3333, 0.3333, 0.534], ["C", 0.5, 0.6667, 0.534], ["C", 0.5, 0.1667, 0.534], ["C", 0.6667, 0.5, 0.534], ["C", 0.8333, 0.8333, 0.534], ["C", 0.6667, 1.0, 0.534], ["C", 0.8333, 0.3333, 0.534], ["C", 0.0, 0.6667, 0.534], ["C", 0.0, 0.1667, 0.534], ["Si", 0.1667, 0.5, 0.4923], ["Si", 0.3333, 0.8333, 0.4923], ["Si", 0.1667, 1.0, 0.4923], ["Si", 0.3333, 0.3333, 0.4923], ["Si", 0.5, 0.6667, 0.4923], ["Si", 0.5, 0.1667, 0.4923], ["Si", 0.6667, 0.5, 0.4923], ["Si", 0.8333, 0.8333, 0.4923], ["Si", 0.6667, 1.0, 0.4923], ["Si", 0.8333, 0.3333, 0.4923], ["Si", 0.0, 0.6667, 0.4923], ["Si", 0.0, 0.1667, 0.4923], ["C", 0.1667, 0.6667, 0.4784], ["C", 0.3333, 0.0, 0.4784], ["C", 0.1667, 0.1667, 0.4784], ["C", 0.3333, 0.5, 0.4784], ["C", 0.5, 0.8333, 0.4784], ["C", 0.5, 0.3333, 0.4784], ["C", 0.6667, 0.6667, 0.4784], ["C", 0.8333, 0.0, 0.4784], ["C", 0.6667, 0.1667, 0.4784], ["C", 0.8333, 0.5, 0.4784], ["C", 0.0, 0.8333, 0.4784], ["C", 0.0, 0.3333, 0.4784], ["Si", 0.1667, 0.6667, 0.4369], ["Si", 0.3333, 0.0, 0.4369], ["Si", 0.1667, 0.1667, 0.4369], ["Si", 0.3333, 0.5, 0.4369], ["Si", 0.5, 0.8333, 0.4369], ["Si", 0.5, 0.3333, 0.4369], ["Si", 0.6667, 0.6667, 0.4369], ["Si", 0.8333, 0.0, 0.4369], ["Si", 0.6667, 0.1667, 0.4369], ["Si", 0.8333, 0.5, 0.4369], ["Si", 0.0, 0.8333, 0.4369], ["Si", 0.0, 0.3333, 0.4369], ["C", 1.0, 0.5, 0.4232], ["C", 0.1667, 0.8333, 0.4232], ["C", 0.0, 0.0, 0.4232], ["C", 0.1667, 0.3333, 0.4232], ["C", 0.3333, 0.6667, 0.4232], ["C", 0.3333, 0.1667, 0.4232], ["C", 0.5, 0.5, 0.4232], ["C", 0.6667, 0.8333, 0.4232], ["C", 0.5, 1.0, 0.4232], ["C", 0.6667, 0.3333, 0.4232], ["C", 0.8333, 0.6667, 0.4232], ["C", 0.8333, 0.1667, 0.4232], ["Si", 1.0, 0.5, 0.3815], ["Si", 0.1667, 0.8333, 0.3815], ["Si", 0.0, 0.0, 0.3815], ["Si", 0.1667, 0.3333, 0.3815], ["Si", 0.3333, 0.6667, 0.3815], ["Si", 0.3333, 0.1667, 0.3815], ["Si", 0.5, 0.5, 0.3815], ["Si", 0.6667, 0.8333, 0.3815], ["Si", 0.5, 1.0, 0.3815], ["Si", 0.6667, 0.3333, 0.3815], ["Si", 0.8333, 0.6667, 0.3815], ["Si", 0.8333, 0.1667, 0.3815], ["C", 0.1667, 0.6667, 0.3676], ["C", 0.3333, 0.0, 0.3676], ["C", 0.1667, 0.1667, 0.3676], ["C", 0.3333, 0.5, 0.3676], ["C", 0.5, 0.8333, 0.3676], ["C", 0.5, 0.3333, 0.3676], ["C", 0.6667, 0.6667, 0.3676], ["C", 0.8333, 0.0, 0.3676], ["C", 0.6667, 0.1667, 0.3676], ["C", 0.8333, 0.5, 0.3676], ["C", 0.0, 0.8333, 0.3676], ["C", 0.0, 0.3333, 0.3676], ["H", 0.1667, 0.6667, 0.344], ["H", 0.3333, 0.0, 0.344], ["H", 0.1667, 0.1667, 0.344], ["H", 0.3333, 0.5, 0.344], ["H", 0.5, 0.8333, 0.344], ["H", 0.5, 0.3333, 0.344], ["H", 0.6667, 0.6667, 0.344], ["H", 0.8333, 0.0, 0.344], ["H", 0.6667, 0.1667, 0.344], ["H", 0.8333, 0.5, 0.344], ["H", 0.0, 0.8333, 0.344], ["H", 0.0, 0.3333, 0.344], ["Si", 0.0021, 0.5012, 0.0006], ["Si", 0.1662, 0.8332, 0.0001], ["Si", 0.0016, 0.0013, 0.0003], ["Si", 0.1607, 0.3255, 0.9988], ["Si", 0.3335, 0.6651, 0.998], ["Si", 0.3324, 0.167, 0.0013], ["Si", 0.5035, 0.501, 0.9995], ["Si", 0.6618, 0.8272, 0.9981], ["Si", 0.4991, 0.0065, 0.9985], ["Si", 0.6689, 0.3368, 0.0003], ["Si", 0.8368, 0.6674, 0.9989], ["Si", 0.8314, 0.1719, 0.0004], ["C", 0.1692, 0.6666, 0.0133], ["C", 0.3332, 0.0007, 0.0142], ["C", 0.1662, 0.1662, 0.0147], ["C", 0.332, 0.497, 0.0121], ["C", 0.4986, 0.8356, 0.012], ["C", 0.5007, 0.3349, 0.014], ["C", 0.6686, 0.6665, 0.0138], ["C", 0.8305, 0.0, 0.0118], ["C", 0.665, 0.1681, 0.0141], ["C", 0.8358, 0.5018, 0.0142], ["C", 0.9995, 0.8343, 0.0141], ["C", 0.0003, 0.3336, 0.0144], ["Si", 0.1676, 0.6666, 0.055], ["Si", 0.3335, 0.9999, 0.0554], ["Si", 0.1666, 0.1667, 0.0556], ["Si", 0.3329, 0.4993, 0.0545], ["Si", 0.4995, 0.8339, 0.0543], ["Si", 0.5003, 0.334, 0.0554], ["Si", 0.6672, 0.6667, 0.055], ["Si", 0.8322, 0.9995, 0.0545], ["Si", 0.6661, 0.1666, 0.0553], ["Si", 0.8338, 0.5005, 0.0553], ["Si", 0.9997, 0.8334, 0.0552], ["Si", 0.0003, 0.3335, 0.0555], ["C", 0.1667, 0.5, 0.0692], ["C", 0.3333, 0.8333, 0.0692], ["C", 0.1667, 1.0, 0.0692], ["C", 0.3333, 0.3333, 0.0692], ["C", 0.5, 0.6667, 0.0692], ["C", 0.5, 0.1667, 0.0692], ["C", 0.6667, 0.5, 0.0692], ["C", 0.8333, 0.8333, 0.0692], ["C", 0.6667, 1.0, 0.0692], ["C", 0.8333, 0.3333, 0.0692], ["C", 0.0, 0.6667, 0.0692], ["C", 0.0, 0.1667, 0.0692], ["Si", 0.1667, 0.5, 0.1108], ["Si", 0.3333, 0.8333, 0.1108], ["Si", 0.1667, 1.0, 0.1108], ["Si", 0.3333, 0.3333, 0.1108], ["Si", 0.5, 0.6667, 0.1108], ["Si", 0.5, 0.1667, 0.1108], ["Si", 0.6667, 0.5, 0.1108], ["Si", 0.8333, 0.8333, 0.1108], ["Si", 0.6667, 1.0, 0.1108], ["Si", 0.8333, 0.3333, 0.1108], ["Si", 0.0, 0.6667, 0.1108], ["Si", 0.0, 0.1667, 0.1108], ["C", 0.1667, 0.6667, 0.1247], ["C", 0.3333, 0.0, 0.1247], ["C", 0.1667, 0.1667, 0.1247], ["C", 0.3333, 0.5, 0.1247], ["C", 0.5, 0.8333, 0.1247], ["C", 0.5, 0.3333, 0.1247], ["C", 0.6667, 0.6667, 0.1247], ["C", 0.8333, 0.0, 0.1247], ["C", 0.6667, 0.1667, 0.1247], ["C", 0.8333, 0.5, 0.1247], ["C", 0.0, 0.8333, 0.1247], ["C", 0.0, 0.3333, 0.1247], ["Si", 0.1667, 0.6667, 0.1663], ["Si", 0.3333, 0.0, 0.1663], ["Si", 0.1667, 0.1667, 0.1663], ["Si", 0.3333, 0.5, 0.1663], ["Si", 0.5, 0.8333, 0.1663], ["Si", 0.5, 0.3333, 0.1663], ["Si", 0.6667, 0.6667, 0.1663], ["Si", 0.8333, 0.0, 0.1663], ["Si", 0.6667, 0.1667, 0.1663], ["Si", 0.8333, 0.5, 0.1663], ["Si", 0.0, 0.8333, 0.1663], ["Si", 0.0, 0.3333, 0.1663], ["C", 1.0, 0.5, 0.18], ["C", 0.1667, 0.8333, 0.18], ["C", 0.0, 0.0, 0.18], ["C", 0.1667, 0.3333, 0.18], ["C", 0.3333, 0.6667, 0.18], ["C", 0.3333, 0.1667, 0.18], ["C", 0.5, 0.5, 0.18], ["C", 0.6667, 0.8333, 0.18], ["C", 0.5, 1.0, 0.18], ["C", 0.6667, 0.3333, 0.18], ["C", 0.8333, 0.6667, 0.18], ["C", 0.8333, 0.1667, 0.18], ["Si", 1.0, 0.5, 0.2217], ["Si", 0.1667, 0.8333, 0.2217], ["Si", 0.0, 0.0, 0.2217], ["Si", 0.1667, 0.3333, 0.2217], ["Si", 0.3333, 0.6667, 0.2217], ["Si", 0.3333, 0.1667, 0.2217], ["Si", 0.5, 0.5, 0.2217], ["Si", 0.6667, 0.8333, 0.2217], ["Si", 0.5, 1.0, 0.2217], ["Si", 0.6667, 0.3333, 0.2217], ["Si", 0.8333, 0.6667, 0.2217], ["Si", 0.8333, 0.1667, 0.2217], ["C", 0.1667, 0.6667, 0.2355], ["C", 0.3333, 0.0, 0.2355], ["C", 0.1667, 0.1667, 0.2355], ["C", 0.3333, 0.5, 0.2355], ["C", 0.5, 0.8333, 0.2355], ["C", 0.5, 0.3333, 0.2355], ["C", 0.6667, 0.6667, 0.2355], ["C", 0.8333, 0.0, 0.2355], ["C", 0.6667, 0.1667, 0.2355], ["C", 0.8333, 0.5, 0.2355], ["C", 0.0, 0.8333, 0.2355], ["C", 0.0, 0.3333, 0.2355], ["H", 0.1667, 0.6667, 0.2591], ["H", 0.3333, 0.0, 0.2591], ["H", 0.1667, 0.1667, 0.2591], ["H", 0.3333, 0.5, 0.2591], ["H", 0.5, 0.8333, 0.2591], ["H", 0.5, 0.3333, 0.2591], ["H", 0.6667, 0.6667, 0.2591], ["H", 0.8333, 0.0, 0.2591], ["H", 0.6667, 0.1667, 0.2591], ["H", 0.8333, 0.5, 0.2591], ["H", 0.0, 0.8333, 0.2591], ["H", 0.0, 0.3333, 0.2591], ["O", 0.591, 0.156, 0.7568], ["Ho", 0.6857, 0.4925, 0.9302], ["O", 0.7004, 0.1896, 0.8491], ["O", 0.4283, 0.7955, 0.7448], ["O", 0.0868, 0.7842, 0.89], ["Ho", 0.2536, 0.34, 0.8061], ["O", 0.9918, 0.9121, 0.7913], ["O", 0.1606, 0.8294, 0.9652], ["O", 0.5081, 0.5054, 0.6383], ["Ho", 0.9011, 0.3269, 0.8728], ["O", 0.8428, 0.0207, 0.9272], ["O", 0.592, 0.1238, 0.6908], ["Ho", 0.4558, 0.5994, 0.6735], ["O", 0.7671, 0.023, 0.6913], ["Ge", 0.2755, 0.9296, 0.8821], ["O", 0.3936, 0.5021, 0.9134], ["O", 0.7663, 0.6948, 0.8311], ["Ge", 0.5794, 0.5859, 0.8359], ["Ge", 0.9053, 0.35, 0.9419], ["O", 0.7303, 0.9379, 0.8104], ["O", 0.2966, 0.0427, 0.6871], ["O", 0.1204, 0.2089, 0.7532], ["Ho", 0.2081, 0.7259, 0.7336], ["O", 0.2706, 0.3984, 0.8543], ["Ge", 0.3366, 0.9408, 0.6635], ["O", 0.2613, 0.5376, 0.7866], ["O", 0.4005, 0.1871, 0.798], ["Ho", 0.2469, 0.9228, 0.8053], ["O", 0.3188, 0.6521, 0.6392], ["O", 0.7117, 0.853, 0.7525], ["O", 0.6377, 0.7959, 0.963], ["O", 0.4999, 0.5234, 0.8012], ["Ho", 0.4895, 0.7383, 0.7863], ["O", 0.0373, 0.489, 0.7468], ["Ho", 0.6307, 0.3225, 0.8265], ["O", 0.5173, 0.5119, 0.9629], ["O", 0.1348, 0.2971, 0.9634], ["Ho", 0.5922, 0.9512, 0.8444], ["O", 0.3754, 0.8489, 0.8727], ["O", 0.5442, 0.4303, 0.8567], ["O", 0.1863, 0.8379, 0.639], ["Ho", 0.7824, 0.3779, 0.7441], ["O", 0.8204, 0.1622, 0.6391], ["Ge", 0.7402, 0.8651, 0.9068], ["O", 0.7618, 0.4295, 0.7902], ["Ho", 0.6226, 0.9955, 0.7296], ["O", 0.3418, 0.353, 0.6829], ["Ho", 0.0544, 0.3205, 0.7193], ["Ho", 0.9141, 0.9395, 0.8364], ["Ge", 0.4801, 0.6441, 0.9424], ["O", 0.7698, 0.9437, 0.8715], ["O", 0.6645, 0.7039, 0.6981], ["O", 0.8424, 0.1855, 0.745], ["Ho", 0.9067, 0.0649, 0.7765], ["O", 0.0059, 0.4998, 0.9645], ["O", 0.5028, 0.267, 0.9154], ["Ge", 0.1992, 0.2226, 0.6595], ["O", 0.3317, 0.1697, 0.9654], ["O", 0.5471, 0.7714, 0.911], ["Ho", 0.8546, 0.9008, 0.6701], ["O", 0.8454, 0.4928, 0.8561], ["O", 0.3399, 0.8044, 0.6843], ["O", 0.0299, 0.03, 0.6377], ["O", 0.8454, 0.6659, 0.9632], ["O", 0.4052, 0.2477, 0.7323], ["Ge", 0.0786, 0.5148, 0.7891], ["Ge", 0.1793, 0.6273, 0.6679], ["O", 0.3398, 0.6539, 0.9617], ["O", 0.8333, 0.1941, 0.9646], ["O", 0.1206, 0.709, 0.7802], ["O", 0.3241, 0.182, 0.6383], ["O", 0.0579, 0.7718, 0.8335], ["O", 0.0332, 0.1661, 0.8182], ["O", 0.2882, 0.0623, 0.8578], ["Ge", 0.015, 0.6461, 0.8615], ["O", 0.6967, 0.4301, 0.7043], ["Ge", 0.7604, 0.1688, 0.6747], ["O", 0.0014, 0.2978, 0.9167], ["Ge", 0.0264, 0.1549, 0.9362], ["O", 0.0136, 0.0097, 0.9644], ["O", 0.6582, 0.8227, 0.6405], ["Ho", 0.8502, 0.5264, 0.6703], ["O", 0.0271, 0.5249, 0.64], ["Ho", 0.5003, 0.2756, 0.6838], ["O", 0.5001, 0.0323, 0.9623], ["O", 0.7967, 0.7354, 0.9101], ["Ge", 0.7717, 0.7546, 0.7305], ["Ge", 0.4315, 0.1255, 0.9412], ["O", 0.4854, 0.0136, 0.6388], ["O", 0.846, 0.694, 0.6407], ["Ho", 0.8908, 0.6726, 0.7933], ["Ho", 0.1649, 0.069, 0.7248], ["O", 0.8271, 0.3994, 0.9137], ["O", 0.9425, 0.8814, 0.7151], ["O", 0.2744, 0.9741, 0.7551], ["O", 0.7999, 0.6303, 0.7492], ["O", 0.428, 0.8861, 0.8088], ["O", 0.8899, 0.3365, 0.6893], ["O", 0.6719, 0.3432, 0.9649], ["O", 0.1057, 0.5495, 0.8686], ["O", 0.5063, 0.6981, 0.8449], ["Ho", 0.3307, 0.2859, 0.8867], ["Ho", 0.3342, 0.6098, 0.8776], ["O", 0.224, 0.5291, 0.6933], ["O", 0.6723, 0.3432, 0.6416], ["O", 0.0722, 0.1462, 0.6883], ["O", 0.2963, 0.9856, 0.919], ["Ho", 0.0302, 0.8543, 0.9338], ["Ge", 0.4292, 0.1542, 0.7607], ["O", 0.1626, 0.3349, 0.6372], ["O", 0.0635, 0.6624, 0.691], ["O", 0.1294, 0.1205, 0.9108]]}, "structure_after_r2scan": {"lattice_angstrom": [[9.228, 5.328, 0.0], [-9.228, 5.328, 0.0], [0.0, 0.0, 45.436]], "sites_fractional": [["Si", 0.006, 0.5036, 0.6031], ["Si", 0.17, 0.8351, 0.6024], ["Si", 0.0063, 0.006, 0.6022], ["Si", 0.1667, 0.3345, 0.6016], ["Si", 0.3326, 0.6649, 0.6027], ["Si", 0.3334, 0.1711, 0.6019], ["Si", 0.5036, 0.5007, 0.6036], ["Si", 0.6653, 0.8314, 0.6048], ["Si", 0.4981, 0.0024, 0.603], ["Si", 0.6673, 0.3344, 0.6052], ["Si", 0.8354, 0.6738, 0.6048], ["Si", 0.8312, 0.1666, 0.6031], ["C", 0.1689, 0.6684, 0.5888], ["C", 0.3333, 0.003, 0.5891], ["C", 0.1688, 0.1704, 0.5877], ["C", 0.3355, 0.5011, 0.5892], ["C", 0.4994, 0.8346, 0.5905], ["C", 0.5029, 0.3344, 0.5896], ["C", 0.6684, 0.6681, 0.5895], ["C", 0.8339, 0.0003, 0.5902], ["C", 0.6659, 0.1679, 0.5899], ["C", 0.8359, 0.5033, 0.5915], ["C", 0.0031, 0.836, 0.5898], ["C", 0.999, 0.3344, 0.5895], ["Si", 0.167, 0.6668, 0.5475], ["Si", 0.3333, 0.0006, 0.5475], ["Si", 0.1671, 0.1673, 0.547], ["Si", 0.3342, 0.5003, 0.5477], ["Si", 0.5001, 0.8334, 0.5482], ["Si", 0.5009, 0.3336, 0.548], ["Si", 0.6671, 0.6669, 0.5482], ["Si", 0.8331, 0.9995, 0.5482], ["Si", 0.6662, 0.167, 0.548], ["Si", 0.8334, 0.5005, 0.5487], ["Si", 0.0002, 0.8334, 0.5479], ["Si", 0.9995, 0.3334, 0.5477], ["C", 0.1667, 0.5, 0.534], ["C", 0.3333, 0.8333, 0.534], ["C", 0.1667, 1.0, 0.534], ["C", 0.3333, 0.3333, 0.534], ["C", 0.5, 0.6667, 0.534], ["C", 0.5, 0.1667, 0.534], ["C", 0.6667, 0.5, 0.534], ["C", 0.8333, 0.8333, 0.534], ["C", 0.6667, 1.0, 0.534], ["C", 0.8333, 0.3333, 0.534], ["C", 0.0, 0.6667, 0.534], ["C", 0.0, 0.1667, 0.534], ["Si", 0.1667, 0.5, 0.4923], ["Si", 0.3333, 0.8333, 0.4923], ["Si", 0.1667, 1.0, 0.4923], ["Si", 0.3333, 0.3333, 0.4923], ["Si", 0.5, 0.6667, 0.4923], ["Si", 0.5, 0.1667, 0.4923], ["Si", 0.6667, 0.5, 0.4923], ["Si", 0.8333, 0.8333, 0.4923], ["Si", 0.6667, 1.0, 0.4923], ["Si", 0.8333, 0.3333, 0.4923], ["Si", 0.0, 0.6667, 0.4923], ["Si", 0.0, 0.1667, 0.4923], ["C", 0.1667, 0.6667, 0.4784], ["C", 0.3333, 0.0, 0.4784], ["C", 0.1667, 0.1667, 0.4784], ["C", 0.3333, 0.5, 0.4784], ["C", 0.5, 0.8333, 0.4784], ["C", 0.5, 0.3333, 0.4784], ["C", 0.6667, 0.6667, 0.4784], ["C", 0.8333, 0.0, 0.4784], ["C", 0.6667, 0.1667, 0.4784], ["C", 0.8333, 0.5, 0.4784], ["C", 0.0, 0.8333, 0.4784], ["C", 0.0, 0.3333, 0.4784], ["Si", 0.1667, 0.6667, 0.4369], ["Si", 0.3333, 0.0, 0.4369], ["Si", 0.1667, 0.1667, 0.4369], ["Si", 0.3333, 0.5, 0.4369], ["Si", 0.5, 0.8333, 0.4369], ["Si", 0.5, 0.3333, 0.4369], ["Si", 0.6667, 0.6667, 0.4369], ["Si", 0.8333, 0.0, 0.4369], ["Si", 0.6667, 0.1667, 0.4369], ["Si", 0.8333, 0.5, 0.4369], ["Si", 0.0, 0.8333, 0.4369], ["Si", 0.0, 0.3333, 0.4369], ["C", 1.0, 0.5, 0.4232], ["C", 0.1667, 0.8333, 0.4232], ["C", 0.0, 0.0, 0.4232], ["C", 0.1667, 0.3333, 0.4232], ["C", 0.3333, 0.6667, 0.4232], ["C", 0.3333, 0.1667, 0.4232], ["C", 0.5, 0.5, 0.4232], ["C", 0.6667, 0.8333, 0.4232], ["C", 0.5, 1.0, 0.4232], ["C", 0.6667, 0.3333, 0.4232], ["C", 0.8333, 0.6667, 0.4232], ["C", 0.8333, 0.1667, 0.4232], ["Si", 1.0, 0.5, 0.3815], ["Si", 0.1667, 0.8333, 0.3815], ["Si", 0.0, 0.0, 0.3815], ["Si", 0.1667, 0.3333, 0.3815], ["Si", 0.3333, 0.6667, 0.3815], ["Si", 0.3333, 0.1667, 0.3815], ["Si", 0.5, 0.5, 0.3815], ["Si", 0.6667, 0.8333, 0.3815], ["Si", 0.5, 1.0, 0.3815], ["Si", 0.6667, 0.3333, 0.3815], ["Si", 0.8333, 0.6667, 0.3815], ["Si", 0.8333, 0.1667, 0.3815], ["C", 0.1667, 0.6667, 0.3676], ["C", 0.3333, 0.0, 0.3676], ["C", 0.1667, 0.1667, 0.3676], ["C", 0.3333, 0.5, 0.3676], ["C", 0.5, 0.8333, 0.3676], ["C", 0.5, 0.3333, 0.3676], ["C", 0.6667, 0.6667, 0.3676], ["C", 0.8333, 0.0, 0.3676], ["C", 0.6667, 0.1667, 0.3676], ["C", 0.8333, 0.5, 0.3676], ["C", 0.0, 0.8333, 0.3676], ["C", 0.0, 0.3333, 0.3676], ["H", 0.1667, 0.6667, 0.344], ["H", 0.3333, 0.0, 0.344], ["H", 0.1667, 0.1667, 0.344], ["H", 0.3333, 0.5, 0.344], ["H", 0.5, 0.8333, 0.344], ["H", 0.5, 0.3333, 0.344], ["H", 0.6667, 0.6667, 0.344], ["H", 0.8333, 0.0, 0.344], ["H", 0.6667, 0.1667, 0.344], ["H", 0.8333, 0.5, 0.344], ["H", 0.0, 0.8333, 0.344], ["H", 0.0, 0.3333, 0.344], ["Si", 0.9993, 0.4969, 0.0003], ["Si", 0.1619, 0.8311, 0.9989], ["Si", 0.0021, 0.0012, 0.0013], ["Si", 0.1596, 0.3253, 0.9991], ["Si", 0.3313, 0.6627, 0.9984], ["Si", 0.3301, 0.1644, 0.0013], ["Si", 0.5013, 0.4983, 0.0004], ["Si", 0.6609, 0.8253, 0.9989], ["Si", 0.4953, 0.0028, 0.9983], ["Si", 0.6714, 0.3331, 0.0008], ["Si", 0.8333, 0.6648, 0.9995], ["Si", 0.8293, 0.1638, 0.0014], ["C", 0.1665, 0.6648, 0.0124], ["C", 0.3299, 0.9974, 0.0137], ["C", 0.1665, 0.1665, 0.015], ["C", 0.3307, 0.4955, 0.0124], ["C", 0.497, 0.8338, 0.0118], ["C", 0.5014, 0.3319, 0.0132], ["C", 0.6664, 0.6641, 0.0141], ["C", 0.8295, 0.9955, 0.0126], ["C", 0.6631, 0.1636, 0.0141], ["C", 0.8348, 0.5003, 0.0142], ["C", 0.9972, 0.8318, 0.014], ["C", 0.9976, 0.3303, 0.0144], ["Si", 0.1669, 0.6664, 0.0547], ["Si", 0.3326, 0.999, 0.0552], ["Si", 0.1668, 0.1669, 0.0558], ["Si", 0.3324, 0.4989, 0.0547], ["Si", 0.4992, 0.8338, 0.0545], ["Si", 0.5007, 0.3335, 0.0553], ["Si", 0.667, 0.6664, 0.0553], ["Si", 0.8321, 0.9986, 0.055], ["Si", 0.6656, 0.1658, 0.0555], ["Si", 0.8337, 0.5004, 0.0555], ["Si", 0.9994, 0.8329, 0.0553], ["Si", 0.9999, 0.333, 0.0555], ["C", 0.1667, 0.5, 0.0692], ["C", 0.3333, 0.8333, 0.0692], ["C", 0.1667, 1.0, 0.0692], ["C", 0.3333, 0.3333, 0.0692], ["C", 0.5, 0.6667, 0.0692], ["C", 0.5, 0.1667, 0.0692], ["C", 0.6667, 0.5, 0.0692], ["C", 0.8333, 0.8333, 0.0692], ["C", 0.6667, 1.0, 0.0692], ["C", 0.8333, 0.3333, 0.0692], ["C", 0.0, 0.6667, 0.0692], ["C", 0.0, 0.1667, 0.0692], ["Si", 0.1667, 0.5, 0.1108], ["Si", 0.3333, 0.8333, 0.1108], ["Si", 0.1667, 1.0, 0.1108], ["Si", 0.3333, 0.3333, 0.1108], ["Si", 0.5, 0.6667, 0.1108], ["Si", 0.5, 0.1667, 0.1108], ["Si", 0.6667, 0.5, 0.1108], ["Si", 0.8333, 0.8333, 0.1108], ["Si", 0.6667, 1.0, 0.1108], ["Si", 0.8333, 0.3333, 0.1108], ["Si", 0.0, 0.6667, 0.1108], ["Si", 0.0, 0.1667, 0.1108], ["C", 0.1667, 0.6667, 0.1247], ["C", 0.3333, 0.0, 0.1247], ["C", 0.1667, 0.1667, 0.1247], ["C", 0.3333, 0.5, 0.1247], ["C", 0.5, 0.8333, 0.1247], ["C", 0.5, 0.3333, 0.1247], ["C", 0.6667, 0.6667, 0.1247], ["C", 0.8333, 0.0, 0.1247], ["C", 0.6667, 0.1667, 0.1247], ["C", 0.8333, 0.5, 0.1247], ["C", 0.0, 0.8333, 0.1247], ["C", 0.0, 0.3333, 0.1247], ["Si", 0.1667, 0.6667, 0.1663], ["Si", 0.3333, 0.0, 0.1663], ["Si", 0.1667, 0.1667, 0.1663], ["Si", 0.3333, 0.5, 0.1663], ["Si", 0.5, 0.8333, 0.1663], ["Si", 0.5, 0.3333, 0.1663], ["Si", 0.6667, 0.6667, 0.1663], ["Si", 0.8333, 0.0, 0.1663], ["Si", 0.6667, 0.1667, 0.1663], ["Si", 0.8333, 0.5, 0.1663], ["Si", 0.0, 0.8333, 0.1663], ["Si", 0.0, 0.3333, 0.1663], ["C", 1.0, 0.5, 0.18], ["C", 0.1667, 0.8333, 0.18], ["C", 0.0, 0.0, 0.18], ["C", 0.1667, 0.3333, 0.18], ["C", 0.3333, 0.6667, 0.18], ["C", 0.3333, 0.1667, 0.18], ["C", 0.5, 0.5, 0.18], ["C", 0.6667, 0.8333, 0.18], ["C", 0.5, 1.0, 0.18], ["C", 0.6667, 0.3333, 0.18], ["C", 0.8333, 0.6667, 0.18], ["C", 0.8333, 0.1667, 0.18], ["Si", 1.0, 0.5, 0.2217], ["Si", 0.1667, 0.8333, 0.2217], ["Si", 0.0, 0.0, 0.2217], ["Si", 0.1667, 0.3333, 0.2217], ["Si", 0.3333, 0.6667, 0.2217], ["Si", 0.3333, 0.1667, 0.2217], ["Si", 0.5, 0.5, 0.2217], ["Si", 0.6667, 0.8333, 0.2217], ["Si", 0.5, 1.0, 0.2217], ["Si", 0.6667, 0.3333, 0.2217], ["Si", 0.8333, 0.6667, 0.2217], ["Si", 0.8333, 0.1667, 0.2217], ["C", 0.1667, 0.6667, 0.2355], ["C", 0.3333, 0.0, 0.2355], ["C", 0.1667, 0.1667, 0.2355], ["C", 0.3333, 0.5, 0.2355], ["C", 0.5, 0.8333, 0.2355], ["C", 0.5, 0.3333, 0.2355], ["C", 0.6667, 0.6667, 0.2355], ["C", 0.8333, 0.0, 0.2355], ["C", 0.6667, 0.1667, 0.2355], ["C", 0.8333, 0.5, 0.2355], ["C", 0.0, 0.8333, 0.2355], ["C", 0.0, 0.3333, 0.2355], ["H", 0.1667, 0.6667, 0.2591], ["H", 0.3333, 0.0, 0.2591], ["H", 0.1667, 0.1667, 0.2591], ["H", 0.3333, 0.5, 0.2591], ["H", 0.5, 0.8333, 0.2591], ["H", 0.5, 0.3333, 0.2591], ["H", 0.6667, 0.6667, 0.2591], ["H", 0.8333, 0.0, 0.2591], ["H", 0.6667, 0.1667, 0.2591], ["H", 0.8333, 0.5, 0.2591], ["H", 0.0, 0.8333, 0.2591], ["H", 0.0, 0.3333, 0.2591], ["O", 0.5953, 0.1471, 0.7552], ["Ho", 0.6734, 0.4864, 0.9313], ["O", 0.6778, 0.1764, 0.8506], ["O", 0.4241, 0.7827, 0.7446], ["O", 0.0587, 0.7718, 0.8881], ["Ho", 0.2241, 0.3396, 0.8134], ["O", 0.9867, 0.9105, 0.793], ["O", 0.1478, 0.831, 0.9639], ["O", 0.5055, 0.4958, 0.6391], ["Ho", 0.8794, 0.3127, 0.8771], ["O", 0.869, 0.9751, 0.9254], ["O", 0.5979, 0.1318, 0.6928], ["Ho", 0.4449, 0.5843, 0.6733], ["O", 0.7565, 0.0118, 0.6894], ["Ge", 0.2486, 0.9117, 0.8807], ["O", 0.4026, 0.5024, 0.9138], ["O", 0.7445, 0.6821, 0.8273], ["Ge", 0.5572, 0.5746, 0.8349], ["Ge", 0.8628, 0.3311, 0.9453], ["O", 0.7102, 0.9293, 0.81], ["O", 0.2954, 0.0374, 0.6867], ["O", 0.1098, 0.192, 0.7506], ["Ho", 0.2113, 0.7245, 0.7303], ["O", 0.2595, 0.3971, 0.8581], ["Ge", 0.3354, 0.9365, 0.6628], ["O", 0.1598, 0.4867, 0.7989], ["O", 0.4236, 0.1793, 0.7978], ["Ho", 0.2425, 0.9166, 0.8062], ["O", 0.3196, 0.6485, 0.6394], ["O", 0.7118, 0.8536, 0.7522], ["O", 0.6387, 0.7945, 0.9633], ["O", 0.4592, 0.5326, 0.8012], ["Ho", 0.5099, 0.757, 0.7861], ["O", 0.0366, 0.478, 0.7425], ["Ho", 0.6434, 0.3206, 0.8259], ["O", 0.5152, 0.5079, 0.9635], ["O", 0.137, 0.3029, 0.9634], ["Ho", 0.5668, 0.9386, 0.8465], ["O", 0.354, 0.8326, 0.8733], ["O", 0.5264, 0.4096, 0.8506], ["O", 0.1866, 0.8295, 0.6389], ["Ho", 0.7789, 0.3483, 0.7359], ["O", 0.8252, 0.1648, 0.6389], ["Ge", 0.723, 0.8475, 0.9053], ["O", 0.8459, 0.4345, 0.7886], ["Ho", 0.6183, 0.9825, 0.7276], ["O", 0.3265, 0.3367, 0.6838], ["Ho", 0.0583, 0.3071, 0.716], ["Ho", 0.8848, 0.9356, 0.8355], ["Ge", 0.4814, 0.6447, 0.944], ["O", 0.7529, 0.9435, 0.8718], ["O", 0.6523, 0.6985, 0.6982], ["O", 0.8419, 0.1737, 0.7415], ["Ho", 0.9057, 0.0619, 0.7746], ["O", 0.9944, 0.4847, 0.9641], ["O", 0.4965, 0.2595, 0.9167], ["Ge", 0.1885, 0.2043, 0.6585], ["O", 0.3275, 0.167, 0.9653], ["O", 0.5349, 0.7738, 0.9126], ["Ho", 0.8489, 0.8901, 0.6697], ["O", 0.8311, 0.4758, 0.8544], ["O", 0.3399, 0.8028, 0.6846], ["O", 0.0288, 0.0242, 0.6381], ["O", 0.835, 0.6609, 0.963], ["O", 0.4054, 0.235, 0.7315], ["Ge", 0.0362, 0.5141, 0.7807], ["Ge", 0.1767, 0.6228, 0.6664], ["O", 0.337, 0.6501, 0.9619], ["O", 0.827, 0.1687, 0.965], ["O", 0.0996, 0.7019, 0.7746], ["O", 0.3233, 0.1755, 0.6385], ["O", 0.0568, 0.7299, 0.8295], ["O", 0.0062, 0.1565, 0.818], ["O", 0.2611, 0.0278, 0.8525], ["Ge", 0.0026, 0.6267, 0.8612], ["O", 0.6957, 0.4311, 0.702], ["Ge", 0.756, 0.1625, 0.6737], ["O", 0.9557, 0.2672, 0.9189], ["Ge", 0.0222, 0.1573, 0.9381], ["O", 0.0197, 0.0168, 0.9655], ["O", 0.6605, 0.8212, 0.6403], ["Ho", 0.8487, 0.5219, 0.6679], ["O", 0.0255, 0.5165, 0.6398], ["Ho", 0.4962, 0.2732, 0.682], ["O", 0.4908, 0.0256, 0.9615], ["O", 0.7593, 0.7023, 0.9072], ["Ge", 0.759, 0.7415, 0.7302], ["Ge", 0.4111, 0.1082, 0.9406], ["O", 0.4884, 0.013, 0.6395], ["O", 0.845, 0.6915, 0.6409], ["Ho", 0.886, 0.6826, 0.7923], ["Ho", 0.1647, 0.0593, 0.7239], ["O", 0.81, 0.3943, 0.9138], ["O", 0.9342, 0.862, 0.7157], ["O", 0.2726, 0.9647, 0.755], ["O", 0.762, 0.6114, 0.7524], ["O", 0.4169, 0.8719, 0.8089], ["O", 0.8847, 0.3289, 0.6902], ["O", 0.6932, 0.3374, 0.9645], ["O", 0.0861, 0.5288, 0.8726], ["O", 0.5021, 0.6913, 0.8502], ["Ho", 0.3337, 0.2935, 0.8903], ["Ho", 0.3219, 0.6039, 0.8813], ["O", 0.2194, 0.524, 0.6925], ["O", 0.6705, 0.3366, 0.6415], ["O", 0.0622, 0.1277, 0.6881], ["O", 0.2749, 0.9839, 0.9161], ["Ho", 0.9976, 0.8439, 0.9348], ["Ge", 0.4312, 0.143, 0.76], ["O", 0.1612, 0.3275, 0.6376], ["O", 0.0612, 0.6567, 0.6899], ["O", 0.1389, 0.1529, 0.9113]]}, "definitions": "The barrier for holes is the channel's valence edge less the insulator's, and that for electrons is the insulator's conduction edge less the channel's. By our own rule, the glass's valence edge passes over one filled level for every 20 anions, which in oxides usually puts it 0.2 to 0.7 eV under the highest, and with nitrogen can put it further. Its conduction edge passes over up to as many empty levels that are spread over fewer than ten atoms.", "run_times": ["r²SCAN and HSE06 on the channel's crystal in our DFT code (8 atoms): 8 s on 16 vCPUs (Intel Xeon).", "melt, quench and vibrations of the glass with PET-MAD, 6 runs (108 atoms): 1,065 to 2,475 s each on 4 vCPUs (AMD EPYC, Intel Xeon).", "r²SCAN relaxation of the glass in our DFT code, 6 runs (108 atoms): 215 to 814 s each on 16 vCPUs (Intel Xeon).", "levels of the glass in our DFT code, once with HSE06 and twice with dielectric-dependent PBE0, 6 runs (108 atoms): 336 to 1,143 s each on 16 vCPUs (AMD EPYC, Intel Xeon).", "melt and quench of the insulator on the channel with PET-MAD, 10 runs (280 atoms): 883 to 1,682 s each on 16 vCPUs (AMD EPYC, Intel Xeon).", "r²SCAN relaxation of the stack in our DFT code, 10 runs (376 atoms): 383 to 910 s each on 16 vCPUs (Intel Xeon)."]}